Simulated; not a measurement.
{"formula": "RbYHgI6", "space_group": "P312", "property": "relaxed structure and formation energy", "method": {"name": "r²SCAN+rVV10", "program": "our DFT code"}, "notes": ["A learned potential took the relaxation's first steps, and DFT finished it. No distortion of lower symmetry was looked for, except any that an order of spins or orbitals brings, so the crystal may be unstable against one.", "The values with spin–orbit coupling rest on a further run, with no atom moved. All the others leave it out. In our tests on six compounds, our DFT code and VASP differed by 0.01 eV per atom on average in the coupling's effect on the formation energy.", "The hull is built from a list of measured and predicted phases of these elements, in the same method. Most of those were relaxed by a learned potential and then loosely by DFT, which in a few left the potential's cell as it was.", "In our tests the cohesive energies of 22 transition metals missed by 0.4 eV per atom on average, and a compound carries its elements' errors in proportion.", "Our list of phases has no other structure of this formula, so none was compared.", "The gap of a halide in r²SCAN+rVV10 is typically 25 to 35% too narrow, by our tests.", "With spin–orbit coupling a gap in r²SCAN+rVV10 is usually too narrow, so it needn't be nearer the real one than the gap without."], "values": {"formation_energy_eV_per_atom": -1.163, "energy_above_hull_meV_per_atom": 60, "cohesive_energy_eV_per_atom": 2.79, "band_gap_eV": 1.78, "gap_is_direct": false, "least_direct_gap_eV": 1.81, "density_g_per_cm3": 4.66, "volume_Å3_per_atom": 44.99, "magnetic_order": "none", "formation_energy_with_spin_orbit_eV_per_atom": -1.149, "band_gap_with_spin_orbit_eV": 1.56, "least_direct_gap_with_spin_orbit_eV": 1.6, "dimensions_of_bonding": 3, "is_polar": false, "nearest_neighbours_Å": {"Hg–I": 3.03, "Y–I": 3.03, "Rb–I": 3.58}, "neighbours": {"Rb": "6 I at 3.58 Å [RbI₆ octahedron]", "Y": "6 I at 3.03 Å [YI₆ octahedron, angles 84 to 98°]", "Hg": "6 I at 3.03 Å [HgI₆ octahedron, angles 84 to 98°]", "I": "1 Hg at 3.03 Å, 1 Y at 3.03 Å and 1 Rb at 3.58 Å"}, "lowest_mixture_of_other_formulas": [{"formula": "Rb2YI5", "space_group": "Pnma", "share_of_atoms": 0.444, "formation_energy_eV_per_atom": -1.693, "structure_is_by_analogy": true}, {"formula": "HgI2", "space_group": "Cmc2_1", "share_of_atoms": 0.333, "formation_energy_eV_per_atom": -0.332, "structure_is_from": "the Materials Project"}, {"formula": "YI3", "space_group": "R-3", "share_of_atoms": 0.222, "formation_energy_eV_per_atom": -1.624, "structure_is_from": "the Materials Project"}], "energy_above_that_mixture_meV_per_atom": 60}, "structure": {"cell": {"a": 7.803, "c": 7.679}, "sites": [["Rb", "1a", 0, 0, 0], ["Y", "1d", "1/3", "2/3", 0.5], ["Hg", "1f", "2/3", "1/3", 0.5], ["I", "6l", -0.0001, 0.3739, 0.7306]], "relaxed_in": "r²SCAN+rVV10", "before_relaxation": {"source": "a calculated one from the Alexandria database", "space_group": "P312", "cell": {"a": 7.926, "c": 8.12}, "sites": [["Rb", "1a", 0, 0, 0], ["Y", "1d", "1/3", "2/3", 0.5], ["Hg", "1f", "2/3", "1/3", 0.5], ["I", "6l", 0.0029, 0.3768, 0.7196]]}}, "notes_on_the_results": {"notes": ["Through its 6 I, Y shares edges with 3 Hg. Through its 6 I, Hg shares edges with 3 Y. That count leaves out Rb.", "The formation energy is relative to bcc Rb, hcp Y (ferromagnetic in r²SCAN+rVV10, unlike the real metal; the moments lower that metal by about 40 meV per Y atom), solid Hg and solid I₂.", "No moments survive from a start with parallel spins.", "The band gap is indirect, from a point near k = (0, 0, 0.29) to Γ. At their nearest, the two edges' k-points lie 0.24 Å⁻¹ apart. The least direct gap lies at Γ. Here k is in the reciprocal axes of the conventional cell."], "on_the_method": {"known_error": "On compounds with a large volume per atom in our tests, it missed measured formation enthalpies by 0.06 eV per atom and volumes by 1.7% on average. Its competing phases and elements may have used any of our builds. Put on one zero, their energies agreed within 0.13 meV per atom in nine of ten, but about one magnetic run in fifty ended in another state."}}, "run_times": {"relaxation_and_ground_state": ["The learned potential PET-MAD, first guess at the structure, which DFT may not use (9 atoms): 18 s on 4 vCPUs (AMD EPYC).", "Our DFT code, r²SCAN+rVV10 single point, 2 runs (9 atoms, 3×3×3 k-mesh): 13 s and 32 s (spin-polarised) on 4 vCPUs (Intel Xeon).", "Our DFT code, r²SCAN+rVV10 relaxation, 2 runs (9 atoms, 3×3×3 k-mesh): 23 s (2 steps) and 42 s (7 steps) on 4 vCPUs (Intel Xeon).", "Our DFT code, r²SCAN+rVV10 relaxation (9 atoms, 5×5×5 k-mesh, 2 steps): 10 s on 16 vCPUs (Intel Xeon).", "Our DFT code, r²SCAN+rVV10 single point with band energies, 5 runs (9 atoms, 3×3×3 k-mesh): from 12 s (bands at 7 k-points) to 33 s (bands at 39 k-points) on 4 vCPUs (Intel Xeon), summing to 87 s.", "Our DFT code, r²SCAN+rVV10+SOC single point with band energies, 2 runs (9 atoms, 3×3×3 k-mesh): 23 s (bands at 10 k-points) and 23 s (with a search for the band edges over many further k-points) on 16 vCPUs (Intel Xeon).", "Together these used 29 vCPU-minutes."]}}